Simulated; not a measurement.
{"formula": "AgV4S8", "space_group": "Pm", "property": "magnetic moments under pressure", "method": {"name": "r²SCAN+rVV10, from cells of slightly less and more volume with the shape and atoms relaxed, at 0 K", "program": "dft", "known_error": "In our tests of r²SCAN on three strongly magnetic metals, the net moment's fall with pressure was within 12% of the measured one in two of them, but three times too small in YFe₂, and in 29 crystals whose d ln m/d ln V was 1 or more, another meta-GGA found no magnetic order in half, and typically differed by a factor of two in the rest."}, "notes": ["Its molecules, chains or layers are only weakly bound to one another, so the modulus, and any slope per GPa, is rough.", "The remaining notes are on the crystal's structure and ground state.", "Without a U, r²SCAN+rVV10 can turn an insulating sulfide or selenide with moments into a metal, as r²SCAN did GaV₄S₈ in our tests, though most such metals had no gap in HSE06 either.", "r²SCAN+rVV10 can give a metal moments that are too large, or that the real one lacks, and can choose the wrong order."], "values": {"log_moment_slope_with_log_volume": 1.69, "hydrostatic_bulk_modulus_GPa": 48.8}, "structure": {"cell": {"a": 5.556, "b": 3.195, "c": 13.135, "beta": 97.98}, "sites": [["Ag", "1a", 0, 0, 0], ["V", "1a", 0.0786, 0, 0.2584], ["V", "1a", 0.228, 0, 0.7065], ["V", "1b", 0.5659, 0.5, 0.2573], ["V", "1b", 0.7135, 0.5, 0.7061], ["S", "1a", 0.372, 0, 0.1425], ["S", "1a", 0.4447, 0, 0.3697], ["S", "1a", 0.8512, 0, 0.597], ["S", "1a", 0.9239, 0, 0.8168], ["S", "1b", 0.3481, 0.5, 0.5938], ["S", "1b", 0.4239, 0.5, 0.8217], ["S", "1b", 0.8667, 0.5, 0.1452], ["S", "1b", 0.9418, 0.5, 0.3677]], "relaxed_in": "r²SCAN+rVV10", "starting_structure": "a guess, made by putting other elements into another crystal's structure, and relaxing or resizing it with learned potentials"}, "ground_state": {"method": "r²SCAN+rVV10", "program": "dft", "energy_above_hull_meV_per_atom": 21, "magnetic_order": "antiferromagnetic"}, "notes_on_the_results": {"notes": ["With 2% less and more volume (steps of 0.02 in ln V), and the shape and atoms relaxed, in the same magnetic order, the pressure changes by +1.08 and −0.87 GPa, which is a bulk modulus of 48.8 GPa. Each 1% of volume changes a by 0.19%, b by 0.17% and c by 0.63%, and the angles too.", "The integral of the spin density's size, which is 0.34 μB per atom, changes by −3.49% when squeezed and by +3.28% when stretched, so d ln m/d ln V is 1.69.", "The remaining notes are on the crystal's structure and ground state.", "Another structure of this formula, one from Alexandria in space group C2/m, lies 9 meV per atom below the crystal."]}, "run_times": {"this_property": ["r²SCAN+rVV10 relaxation in a fixed cell, 7 runs (26 atoms, 200 k-points, spin-polarised): from 1.8 min (3 steps) to 2.6 min (5 steps) on 16 vCPUs (AMD EPYC), summing to 16 min."]}}